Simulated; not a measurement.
{"formula": "Cu2AlGeS4", "space_group": "I-42m", "property": "relaxed structure and formation energy", "method": {"name": "r²SCAN", "program": "dft", "known_error": "On compounds other than oxides and halides in our tests, it missed measured formation enthalpies by 0.06 eV per atom and volumes by 1.6% on average. Its competing phases and elements may have used any of our builds. Put on one zero, their energies agreed within 0.13 meV per atom in nine of ten, but about one magnetic run in fifty ended in another state."}, "notes": ["A learned potential took the relaxation's first steps, and DFT finished it. No distortion of lower symmetry was looked for, except any that an order of spins or orbitals brings, so the crystal may be unstable against one.", "The hull is built from a list of measured and predicted phases of these elements, in the same method. Most of those were relaxed by a learned potential and then loosely by DFT, which in a few left the potential's cell as it was.", "In our tests the cohesive energies of 22 transition metals missed by 0.4 eV per atom on average, and a compound carries its elements' errors in proportion.", "The states at the Fermi level are averaged over about 0.1 eV.", "The formation energy is relative to fcc Cu, fcc Al, diamond Ge and orthorhombic S₈.", "Our list of phases has no other structure of this formula, so none was compared."], "values": {"formation_energy_eV_per_atom": -0.576, "energy_above_hull_meV_per_atom": 105, "cohesive_energy_eV_per_atom": 3.96, "band_gap_eV": 0.0, "states_at_fermi_level_per_eV_per_atom": 0.32, "unenhanced_sommerfeld_coefficient_mJ_per_K2_per_mol_of_atoms": 0.76, "density_g_per_cm3": 3.82, "volume_Å3_per_atom": 19.3, "magnetic_order": "none", "dimensions_of_bonding": 3, "is_polar": false, "nearest_neighbours_Å": {"Al–S": 2.26, "Cu–S": 2.29, "Ge–S": 2.45}, "neighbours": {"Cu": "4 S at 2.29 Å [CuS₄ tetrahedron]", "Al": "4 S at 2.26 Å [AlS₄ tetrahedron, angles 105 to 112°]", "Ge": "4 S at 2.45 Å [GeS₄ tetrahedron]", "S": "1 Al at 2.26 Å, 2 Cu at 2.29 Å and 1 Ge at 2.45 Å"}, "shortest_distances_of_other_pairs_Å": {"Cu–Al": 3.78, "Cu–Ge": 3.78, "Cu–Cu": 3.82, "Al–Ge": 3.82}, "lowest_mixture_of_other_formulas": [{"formula": "CuAlS2", "space_group": "I-42d", "share_of_atoms": 0.5, "formation_energy_eV_per_atom": -0.971, "structure_is_from": "the Materials Project"}, {"formula": "Cu5Ge2S7", "space_group": "C2", "share_of_atoms": 0.35, "formation_energy_eV_per_atom": -0.427, "structure_is_by_analogy": true}, {"formula": "GeS2", "space_group": "P2_1/c", "share_of_atoms": 0.113, "formation_energy_eV_per_atom": -0.402, "structure_is_from": "the Materials Project"}, {"formula": "Ge", "share_of_atoms": 0.037}], "energy_above_that_mixture_meV_per_atom": 105}, "structure": {"cell": {"a": 5.405, "c": 10.571}, "sites": [["Cu", "4d", 0, 0.5, 0.25], ["Al", "2a", 0, 0, 0], ["Ge", "2b", 0, 0, 0.5], ["S", "8i", 0.235, 0.235, 0.1303]], "relaxed_in": "r²SCAN", "before_relaxation": {"source": "a calculated one from the Alexandria database", "space_group": "I-42m", "cell": {"a": 5.455, "c": 10.655}, "sites": [["Cu", "4d", 0, 0.5, 0.25], ["Al", "2a", 0, 0, 0], ["Ge", "2b", 0, 0, 0.5], ["S", "8i", 0.2342, 0.2342, 0.1308]]}}, "notes_on_the_results": {"notes": ["Through its 4 S, Cu shares corners with 4 Cu (Cu–S–Cu 113°), 4 Al and 4 Ge. Through its 4 S, Al shares corners with 8 Cu and 4 Ge. Through its 4 S, Ge shares corners with 8 Cu and 4 Al.", "No lower state came from starting with parallel spins."]}, "run_times": {"relaxation_and_ground_state": ["The learned potential PET-MAD, first guess at the structure, which DFT may not use (8 atoms): 12 s on 4 vCPUs (Intel Xeon).", "r²SCAN single point, 5 runs (8 atoms): from 8 s (200 k-points, light settings) to 36 s (200 k-points, spin-polarised, light settings) on 4 vCPUs, summing to 83 s.", "r²SCAN relaxation (8 atoms, 245 k-points, 4 steps): 17 s on 4 vCPUs (AMD EPYC).", "r²SCAN single point with band energies (8 atoms, 288 k-points, bands at 153 k-points): 27 s on 4 vCPUs (AMD EPYC).", "Together these used 9.3 vCPU-minutes."]}}